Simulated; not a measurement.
{"formula": "Tl3VSe4", "space_group": "I-43m", "property": "piezoelectric response", "method": {"name": "r²SCAN+rVV10, from the Berry phases and stresses of strained cells, the Born charges and the vibrations at Γ, at 0 K, with the response to a field in r²SCAN", "program": "dft", "known_error": "In our tests of r²SCAN on three crystals like wurtzite, d₃₃ was 2 to 20% from the measured one, and a soft crystal's coefficients, or those whose electrons' and atoms' parts largely cancel, can be much further off."}, "notes": ["The coefficients are the independent ones of one domain, in Voigt's notation, with x along a and y in the plane of a and b. e is for a held strain, and d for a free crystal. Both change sign in the inverted crystal.", "The values leave out spin–orbit coupling.", "The remaining notes are on the crystal's structure and ground state.", "The gap in r²SCAN+rVV10 is typically 20 to 30% too narrow, by our tests."], "caution": "Some of these results are doubtful; see the notes after them.", "structure": {"cell": {"a": 7.729}, "sites": [["Tl", "6b", 0, 0.5, 0.5], ["V", "2a", 0, 0, 0], ["Se", "8c", 0.1703, 0.1703, 0.1703]], "relaxed_in": "r²SCAN+rVV10", "starting_structure": "a calculated one from the Materials Project"}, "values": {"largest_longitudinal_e_C_per_m2": 0.64, "largest_longitudinal_d_pC_per_N": null, "largest_shear_d_pC_per_N": null, "size_of_hydrostatic_d_pC_per_N": 0.0, "largest_longitudinal_g_mV_m_per_N": 261, "largest_thickness_coupling_k2_percent": 6.1, "largest_shear_thickness_coupling_k2_percent": 25.1, "largest_clamped_film_e31f_C_per_m2": 0.98, "largest_harvesting_figure_GPa": 4.8, "e_C_per_m2": {"e14": -0.55}, "d_pC_per_N": null, "elastic_constants_GPa": {"C11": 52.5, "C12": 15.5, "C44": 5.0}}, "ground_state": {"method": "r²SCAN+rVV10", "program": "dft", "energy_above_hull_meV_per_atom": 0, "magnetic_order": "none"}, "notes_on_the_results": {"notes": ["Strain coefficient, for a free crystal, as calculated but too unsure to count: d₁₄ = −110 pC/N.", "The longitudinal e is largest in size along [111], at −0.64 C/m². Of that, −0.29 comes from the electrons with the atoms held, and −0.35 from the atoms' shifts, to which the vibration at 66 cm⁻¹ (46% Tl and 45% Se, by kinetic energy) gives −0.40.", "A plate's most nearly longitudinal thickness vibration has a coupling k² of up to 6.1%, with the plate's normal along [111]. Along it, the static permittivity with the cell held is 20.6, and the stiffness against stretching is 35 GPa. A shear thickness vibration's k² is up to 25.1%, with the normal along [110]. Its motion is along (x, y, z) = (0.00, 0.00, 1.00), with an e of 0.55 C/m² in size and a stiffness at zero field of 5.0 GPa. The static permittivity along that normal is 20.6.", "In a film that its substrate holds in the plane, the transverse coefficient e₃₁,f, which is the charge on its faces for a stretch in the plane, is up to 0.98 C/m² in size, with the film's normal along (x, y, z) = (0.38, 0.38, 0.84). With that normal, e₃₁,f is +0.98 C/m² for a stretch along (x, y, z) = (0.71, −0.71, 0.00), against +0.35 for one across that. Of the +0.98, +0.44 comes from the electrons with the atoms held, and +0.54 from the atoms' shifts, to which the vibration at 66 cm⁻¹ (46% Tl and 45% Se, by kinetic energy) gives +0.61. The harvesting figure e₃₁,f²/ε is up to 4.8 GPa, with the normal along (x, y, z) = (0.39, 0.39, 0.84), where the film's relative permittivity is 22.5.", "The strain coefficients d are too unsure to count one by one, since together they would change by more than a quarter with C₁₁, C₂₂, … C₆₆ each 1 GPa stiffer and the vibrations stiffer by their likely error. Most of that change comes from the elastic constants. So stiffened, the largest longitudinal d would be 47.2 pC/N and the largest shear coefficient would be 81.7 pC/N. A plate's largest voltage coefficient g is less sensitive, and is 261 mV m/N in size, with the field along [111]. The crystal isn't polar, so an equal pressure on all sides gives no polarisation.", "Those oversensitive figures came out as follows: the largest longitudinal d 63.5 pC/N and the largest shear coefficient 109.9 pC/N."]}, "run_times": {"this_property": ["r²SCAN+rVV10 finite-difference Γ-point phonons with their ground state (8 atoms, 4×4×4 k-mesh): 24 s on 16 vCPUs (AMD EPYC).", "r²SCAN DFPT permittivity and Born charges with their ground state (8 atoms, 4×4×4 k-mesh, further k-points of its own for the field's response): 50 s on 4 vCPUs (AMD EPYC).", "r²SCAN+rVV10 single point with Berry-phase polarisation, 3 runs (8 atoms, 5×5×5 k-mesh): 13 to 21 s each on 4 vCPUs (AMD EPYC), summing to 54 s.", "Together these used 13 vCPU-minutes."]}}